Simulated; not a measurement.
{"formula": "CdGeP2", "space_group": "I-42d", "property": "point defect", "of": {"defect": "Er on Cd's site"}, "method": {"name": "r²SCAN supercell at one k-point, searched from several starting structures in PBEsol, corrected for its size, and set against HSE06's band edges, with the 4f electrons of Er held in the core, as many as Er³⁺ has", "program": "VASP 6.6.1, with our DFT code for the band edges and the permittivity, and pydefect 0.10.1 for the correction", "known_error": "This sort of defect wasn't checked systematically, but donors' levels deeper than 0.1 eV were 0.4 eV from measured ones on average, and anion vacancies' 0.6 eV; any level at which the 4f shell of Er gains or loses an electron is missing, and so is any charge that needs one; formation energies were 0.5 eV off for Schottky and Frenkel pairs, nearly all in halides, and a like calculation of neutral oxygen vacancies was 0.8 eV off."}, "notes": ["Charges from +1 to −3 were calculated, in a supercell of 48 atoms whose images lie 10.6 Å apart. There, at one mean-value k-point, away from Γ, VASP relaxed 20 defect structures with PBEsol, and then, with r²SCAN, the best at each charge that the defect held. A relaxation stops, often at its first step in the second functional, once it is predicted to gain under 4 meV more in the first or 8 meV in the second, and that gain is counted. One that runs out of steps may have up to 50 meV left. The size correction (after Kumagai and Oba) uses a static permittivity of 13.2 to 13.3 by axis.", "The 4f electrons of Er are held in the core, so any band edge, level or trapping that they would bring is left out.", "Only the nearest neighbours are listed, so longer bonds may be left out.", "The remaining notes are on the crystal's structure and ground state.", "The gap in r²SCAN is typically 20 to 30% too narrow, by our tests."], "values": {"host_band_gap_eV": 1.67, "stable_charges": [1, 0], "transition_levels": [{"charges": "+1/0", "above_valence_band_eV": 1.62, "below_conduction_band_eV": 0.05}], "formation_energy_with_fermi_level_at_valence_band_top_eV": {"+1": 0.86, "0": 2.48, "-1": 4.19, "-2": 6.39, "-3": 8.35}, "formation_energy_with_fermi_level_in_mid_gap_eV": 1.69, "growth_for_these_energies": {"favours_the_defect": "most", "chemical_potentials_from_elements_at_0_K_eV": {"Er": -3.74, "Cd": -0.63}, "in_equilibrium_with": ["solid ErP from the Materials Project", "solid GeP from the Materials Project"]}, "unpaired_electrons_outside_4f_shells": {"+1": 0, "0": 1}}, "structure": {"cell": {"a": 5.76, "c": 10.828}, "sites": [["Cd", "4a", 0, 0, 0], ["Ge", "4b", 0, 0, 0.5], ["P", "8d", 0.2834, 0.25, 0.125]], "relaxed_in": "r²SCAN", "starting_structure": "a measured one from the Crystallography Open Database"}, "ground_state": {"method": "r²SCAN", "program": "our DFT code", "energy_above_hull_meV_per_atom": 0, "magnetic_order": "none"}, "notes_on_the_results": {"notes": ["Aligned by the mean electrostatic potential, HSE06's valence-band top lies 0.26 eV below r²SCAN's, and its conduction-band bottom 0.15 eV above r²SCAN's, whose gap is 1.26 eV with the supercell's settings. Unless it is said below, a deep level stays put while those edges move, so its depth changes by that edge's shift.", "No negative state was found to be stable in the gap (though the crossing (0/−1) lies only 0.04 eV inside the conduction band).", "At a charge of +1, it has 4 P at 2.65 Å, where Cd had 4 P at 2.56 Å. At a charge of 0, with one unpaired electron and 46% of the atoms' spin on one Er, it has 4 P at 2.61 to 2.64 Å, where Cd had 4 P at 2.56 Å.", "At a charge of −1 it or the atoms near it can rearrange, but the best such structure that was found misses being stable by 0.04 eV where it comes nearest: it has 4 P at 2.55 to 2.68 Å, where Cd had 4 P at 2.56 Å, and lies 0.5 Å off the site."]}, "run_times": {"this_property": ["Our DFT code, r²SCAN single point (8 atoms, 75 k-points): 7 s on 4 vCPUs (Intel Xeon).", "Our DFT code, HSE06 single point with band energies (8 atoms, 75 k-points, bands at 3 k-points): 31 s on 16 vCPUs (AMD EPYC).", "Our DFT code, r²SCAN single point with band energies (8 atoms, 5×5×5 k-mesh, bands at 4 k-points): 11 s on 4 vCPUs (Intel Xeon).", "Our DFT code, r²SCAN DFPT Γ-point phonons, permittivity and Born charges with their ground state (8 atoms, 147 k-points, 256-point k-mesh for the field's response in a reduced basis): 2.2 min on 16 vCPUs (AMD EPYC).", "Our DFT code, r²SCAN DFPT permittivity and Born charges with their ground state (8 atoms, 600 k-points, 1,152-point non-uniform k-mesh for the field's response in a reduced basis): 15 min on 16 vCPUs (Intel Xeon).", "pydefect, finite-size charge corrections, 24 runs: 1 to 3 s each on 4 vCPUs, summing to 49 s.", "Its runs, timed or not, include those on the perfect crystal, and any on an element, but not those behind its hull of competing phases."]}}